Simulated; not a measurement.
{"formula": "La5Si3", "space_group": "I4/mcm", "property": "relaxed structure and ground state", "method": {"name": "vdW-DF2", "program": "VASP 6.6.1", "in_general": "The crystal is relaxed with density functional theory in VASP, a plane-wave PAW code, using vdW-DF2, a nonlocal van der Waals functional, with spin. DFT starts from a learned potential's guess (PET-MAD or PET-OMat) where that lies near the starting structure, and from the starting structure too where the guess goes far. A few collinear magnetic orders are tried wherever a moment survives, and the relaxation keeps the starting symmetry unless such an order lowers it. All this is at 0 K, for perfectly ordered crystals, without zero-point energy, spin–orbit coupling or a Hubbard U. VASP gives the energies, forces and stresses, and our own optimiser moves the atoms and the cell, with the stress corrected for the finite cutoff."}, "values": {"volume_Å3_per_atom": 30.42, "density_g_per_cm3": 5.31, "formation_energy_eV_per_atom": -0.482, "band_gap_eV": 0.0, "magnetic_order": "none"}, "structure": {"cell": {"a": 8.204, "c": 14.466}, "sites": [["La", "4c", 0, 0, 0], ["La", "16l", 0.1743, 0.6743, 0.1464], ["Si", "4a", 0, 0, 0.25], ["Si", "8h", 0.3817, 0.8817, 0]], "relaxed_in": "vdW-DF2", "starting_structure": "a measured one from the Crystallography Open Database", "before_relaxation": {"space_group": "I4/mcm", "cell": {"a": 7.976, "c": 14.107}, "sites": [["La", "4c", 0, 0, 0], ["La", "16l", 0.1769, 0.6769, 0.1466], ["Si", "4a", 0, 0, 0.25], ["Si", "8h", 0.3865, 0.8865, 0]]}}, "measured": ["Measured at an unlisted temperature: a = 7.976 Å and c = 14.107 Å (Gout et al., Journal of Alloys and Compounds 338, 153, 2002; COD 1531377). The relaxed volume is 8.5% larger. In the measured cell, the relaxed fractional coordinates put every atom within 0.06 Å of its measured place. One Si atom's nearest Si in the measured crystal lies at 2.56 Å, and in the relaxed one those two lie 2.75 Å apart. Either the calculation or the measurement may be at fault, since published coordinates are often much less sure than the cell."], "notes_on_the_results": {"notes": ["Relaxed La₅Si₃: space group I4/mcm, 16 atoms in the primitive cell, 30.42 Å³ per atom, 5.31 g/cm³", "Neighbours: La1 has 6 Si (4 at 3.28 and 2 at 3.62 Å) and 8 La at 3.70 Å. La2 has 5 Si (1 at 3.21, 2 at 3.23 and 2 at 3.38 Å) and 11 La at 3.47 to 4.29 Å. Si1 has 10 La (8 at 3.38 and 2 at 3.62 Å). Si2 has 1 Si at 2.74 Å and 8 La (2 at 3.21, 4 at 3.23 and 2 at 3.28 Å).", "Formation energy: −0.482 eV per atom, from double hcp La (space group P6_3/mmc) and Si (space group Fd-3m).", "Magnetism: no moments. No lower state came from starting with parallel or opposed spins.", "Band gap (vdW-DF2): none, so it is a metal. The density of states at the Fermi level, averaged over about 0.1 eV, is 1.32 per eV per atom."]}, "run_times": {"this_calculation": ["VASP, vdW-DF2 single point, 10 runs: from 82 s (16 atoms, 4×4×4 k-mesh, light settings) to 33 min (16 atoms, 5×5×5 k-mesh) on 32 vCPUs, summing to 69 min.", "The learned potential PET-OMat, finite-difference Hessian to precondition DFT's relaxation (16 atoms): 7 s on 4 vCPUs (Intel Xeon).", "VASP, vdW-DF2 relaxation (16 atoms, 75 k-points, 5 steps): 9.5 min on 32 vCPUs (AMD EPYC).", "VASP, vdW-DF2 single point with band energies (16 atoms, 5×5×5 k-mesh, bands at 49 k-points): 6.5 min on 32 vCPUs (AMD EPYC).", "Together these used 45 vCPU-hours."]}}